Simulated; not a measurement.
{"material": "Ni3AuSi6", "space_group": "R-3m (166)", "method": "Plane-wave PAW DFT in our DFT code, on a perfect, fully ordered crystal, which may really be disordered, or stable only at another pressure or temperature. The main method, r²SCAN, relaxed it at 0 K within its space group, and searched its primitive cell for a lower electronic or magnetic state. Its Fermi surface is in r²SCAN, PBEsol, LAK (the meta-GGA of Lebeda, Aschebrock and Kümmel), HSE06 and r²SCAN with spin–orbit coupling, all from that structure and any moments, with no further search. Spin–orbit coupling is left out unless it's named. The interpolated bands were cut into sheets at a row of energies, for a thermal mean at 295 K, and Chambers's formula was summed over the electrons' semiclassical orbits on them, without magnetic breakdown. Except in any section on phonons, the scattering isn't calculated. Every state is assumed to have either the same mean free path λ or the same relaxation time, whose size then cancels from the weak-field Hall coefficient.", "definitions": "The Hall tensor R is that of E = (R B) × J, and is negative for electrons. Its mean is a third of its trace. The Hall density is 1/|eR|, from that mean, and counts the carriers only for a single round pocket. ρλ is the resistivity times an equal path, and its mean is that of the mean conductivity. The Hall mobility is the size of the mean R over the mean resistivity, so in an anisotropic metal it mixes directions. It's left out where the anisotropy is extreme, or puts it above the mobility for every choice of axes. The ballistic conductance is per area of the named plane. x lies along a, y in the plane of a and b, and z at right angles to both.", "tests": "Our tests, as shares of a Hall tensor's largest component (or of 0.5e-10 m³/C, if that is more), for assumed scattering: in the main method, finer meshes and sheets moved about 4,000 metals' tensors at 0 K by a median 0.3%, about one in 100 by over 10%, and the worst by 56%. Our own sum over the triangles stands in for the orbits where the usual sheets failed, where ρλ differs over tenfold between directions, or where the tensors at 0 and 295 K lie very far apart. In PBEsol, VASP with BoltzTraP2 repeated 131 cells of up to 8 atoms within a median 2.5% for equal paths and 5% for equal times, though a tenth were over about 20% off, and the worst 73%. The finer settings moved the mean transverse magnetoresistance at 100 T nm by a median 0.3% of itself and up to 20%, where it's over 0.001%. HSE06's k-mesh is twice as coarse as the others', and neither it nor the phonons' meshes were tested.", "lab_check": "Our Hall coefficients missed their lab check, which was fixed beforehand for equal paths. In 15 nonmagnetic compounds at room temperature, two of them silicides and none an aluminide, the main method's differed from the measured ones by a median 59%, with one sign wrong, and 5 of 14 elements' signs were wrong too. For equal times the compounds' differed by 57%, with no sign wrong. With the phonons' own scattering they differed by 39%, with no sign wrong, in the 14 that gave a value. Most of the measurements are of films or were read off figures, and three doubtful ones were left out. Other studies of three of our worst misses, which we looked for only afterwards, differ from those used by up to tenfold and lie nearer to ours, so these figures may overstate our errors up to twofold.", "doubts": ["Some of these results are doubtful; see the notes after them."], "with_the_phonons'_scattering": "Its phonons weren't calculated, so its stability is unchecked too.", "Hall_coefficient_at_295_K_for_assumed_scattering_1e-10_m3_C": {"r²SCAN": {"equal_mean_free_paths": {"field along a": 2.24, "field along c": 2.27, "mean": 2.25}, "equal_relaxation_times": {"field along a": 4.26, "field along c": 2.85, "mean": 3.79}}, "PBEsol": {"equal_mean_free_paths": {"field along a": 1.1, "field along c": 1.99, "mean": 1.4}, "equal_relaxation_times": {"field along a": 4.19, "field along c": 2.77, "mean": 3.72}}, "LAK": {"equal_mean_free_paths": {"field along a": 2.67, "field along c": 2.3, "mean": 2.55}, "equal_relaxation_times": {"field along a": 4.76, "field along c": 2.79, "mean": 4.1}}, "HSE06": {"equal_mean_free_paths": {"field along a": 1.81, "field along c": 2.28, "mean": 1.97}, "equal_relaxation_times": {"field along a": 3.29, "field along c": 2.17, "mean": 2.92}}, "r²SCAN with spin–orbit coupling": {"equal_mean_free_paths": {"field along a": 2.37, "field along c": 2.3, "mean": 2.35}, "equal_relaxation_times": {"field along a": 4.28, "field along c": 2.66, "mean": 3.74}}}, "its_mean_for_equal_paths": {"sign": "All 5 methods with a value have it positive, though they share that assumption.", "range_across_methods_1e-10_m3_C": 1.15, "as_percent_of_their_mean_size": 55.0}, "from_that_mean": {"r²SCAN": {"sign": "as of holes", "Hall_density_1e22_per_cm3": 2.77, "Hall_density_per_atom": 0.379, "Hall_mobility_for_each_nm_of_path_cm2_V_s": 1.27}, "PBEsol": {"sign": "as of holes", "Hall_density_1e22_per_cm3": 4.47, "Hall_density_per_atom": 0.611, "Hall_mobility_for_each_nm_of_path_cm2_V_s": 0.81}, "LAK": {"sign": "as of holes", "Hall_density_1e22_per_cm3": 2.45, "Hall_density_per_atom": 0.335, "Hall_mobility_for_each_nm_of_path_cm2_V_s": 1.41}, "HSE06": {"sign": "as of holes", "Hall_density_1e22_per_cm3": 3.17, "Hall_density_per_atom": 0.433, "Hall_mobility_for_each_nm_of_path_cm2_V_s": 1.12}, "r²SCAN with spin–orbit coupling": {"sign": "as of holes", "Hall_density_1e22_per_cm3": 2.66, "Hall_density_per_atom": 0.363, "Hall_mobility_for_each_nm_of_path_cm2_V_s": 1.31}}, "by_band_in_r²SCAN_for_equal_paths": {"about": "The bands near the Fermi level, upwards in energy, but for those with next to no part. Two that a screw axis sticks together on a face of the zone count as one.", "bands": [{"percent_of_the_conductivity": 5.7, "part_of_the_mean_Hall_coefficient_1e-10_m3_C": 0.43}, {"percent_of_the_conductivity": 10.9, "part_of_the_mean_Hall_coefficient_1e-10_m3_C": 1.1}, {"percent_of_the_conductivity": 13.5, "part_of_the_mean_Hall_coefficient_1e-10_m3_C": 0.373}, {"percent_of_the_conductivity": 21.5, "part_of_the_mean_Hall_coefficient_1e-10_m3_C": 0.816}, {"percent_of_the_conductivity": 26.2, "part_of_the_mean_Hall_coefficient_1e-10_m3_C": 0.619}, {"percent_of_the_conductivity": 22.1, "part_of_the_mean_Hall_coefficient_1e-10_m3_C": -1.09}]}, "magnetoresistance": {"about": "The rise of the resistivity in a field, in % and to no finer than 0.001, for equal paths. It depends only on the field times the path. A mean is over fields and currents along x, y and z. These values have no lab check.", "transverse_mean": {"r²SCAN": {"100 T nm": 1.3, "1000 T nm": 49.0}, "PBEsol": {"100 T nm": 1.3, "1000 T nm": 50.0}, "LAK": {"100 T nm": 1.2, "1000 T nm": 49.0}, "HSE06": {"100 T nm": 1.2, "1000 T nm": 47.0}, "r²SCAN with spin–orbit coupling": {"100 T nm": 1.2, "1000 T nm": 48.0}}, "longitudinal_mean": {"r²SCAN": {"100 T nm": 1.1, "1000 T nm": 33.0}, "PBEsol": {"100 T nm": 0.97, "1000 T nm": 34.0}, "LAK": {"100 T nm": 1.1, "1000 T nm": 33.0}, "HSE06": {"100 T nm": 1.0, "1000 T nm": 33.0}, "r²SCAN with spin–orbit coupling": {"100 T nm": 1.0, "1000 T nm": 33.0}}, "in_r²SCAN_at_100_T_nm": {"field along x": {"current along x": 0.37, "current along y": 0.29, "current along z": 2.0}, "field along y": {"current along x": 0.3, "current along y": 0.37, "current along z": 2.1}, "field along z": {"current along x": 1.5, "current along y": 1.5, "current along z": 2.7}}}, "Fermi_surface": {"r²SCAN": {"rho_lambda_1e-16_ohm_m2": {"along a": 13.1, "along c": 63.6, "mean": 17.8}, "mean_speed_1e5_m_s": 10.1, "ballistic_conductance_1e15_S_m2": {"(0001)": 0.229, "(10-10)": 0.521, "(11-20)": 0.497, "(10-11)": 0.519}}, "PBEsol": {"rho_lambda_1e-16_ohm_m2": {"along a": 12.7, "along c": 58.0, "mean": 17.2}, "mean_speed_1e5_m_s": 9.28, "ballistic_conductance_1e15_S_m2": {"(0001)": 0.241, "(10-10)": 0.535, "(11-20)": 0.512, "(10-11)": 0.533}}, "LAK": {"rho_lambda_1e-16_ohm_m2": {"along a": 13.3, "along c": 65.9, "mean": 18.1}, "mean_speed_1e5_m_s": 10.1, "ballistic_conductance_1e15_S_m2": {"(0001)": 0.223, "(10-10)": 0.512, "(11-20)": 0.488, "(10-11)": 0.509}}, "HSE06": {"rho_lambda_1e-16_ohm_m2": {"along a": 12.9, "along c": 63.7, "mean": 17.5}, "mean_speed_1e5_m_s": 11.6, "ballistic_conductance_1e15_S_m2": {"(0001)": 0.229, "(10-10)": 0.529, "(11-20)": 0.503, "(10-11)": 0.526}}, "r²SCAN with spin–orbit coupling": {"rho_lambda_1e-16_ohm_m2": {"along a": 13.2, "along c": 64.9, "mean": 18.0}, "mean_speed_1e5_m_s": 9.94, "ballistic_conductance_1e15_S_m2": {"(0001)": 0.226, "(10-10)": 0.516, "(11-20)": 0.492, "(10-11)": 0.514}}}, "at_0_K": {"Hall_coefficient_1e-10_m3_C": {"r²SCAN": {"equal_mean_free_paths": {"field along a": 2.26, "field along c": 2.28, "mean": 2.27}, "equal_relaxation_times": {"field along a": 4.23, "field along c": 2.83, "mean": 3.77}}}, "largest_change_of_a_component_with_finer_meshes_and_sheets_in_r²SCAN": {"equal_mean_free_paths": {"1e-10_m3_C": 0.011, "percent_of_the_largest_component": 0.5}, "equal_relaxation_times": {"1e-10_m3_C": 0.017, "percent_of_the_largest_component": 0.4}}}, "copper_calculated_likewise": {"Hall_coefficient_at_295_K_1e-10_m3_C": {"with_the_phonons'_scattering": {"r²SCAN": -0.399, "PBEsol": -0.389, "RPBE": -0.477}, "equal_mean_free_paths": {"r²SCAN": -0.357, "PBEsol": -0.358, "LAK": -0.35, "HSE06": -0.375}, "equal_relaxation_times": {"r²SCAN": -0.452, "PBEsol": -0.453, "LAK": -0.444, "HSE06": -0.472}}, "transverse_magnetoresistance_at_100_T_nm_percent": {"r²SCAN": 0.027, "PBEsol": 0.027, "LAK": 0.027, "HSE06": 0.028}}, "structure_in_r²SCAN": {"conventional_cell": {"lengths_A": [3.7494, 3.7494, 33.6622], "angles_deg": [90.0, 90.0, 120.0]}, "primitive_vectors_A": [[1.8747, 1.0824, 11.2207], [-1.8747, 1.0824, 11.2207], [0.0, -2.1647, 11.2207]], "fractional_sites": [["Ni", 0.0, 0.0, 0.0], ["Ni", 0.4245, 0.4245, 0.4245], ["Ni", 0.5755, 0.5755, 0.5755], ["Au", 0.5, 0.5, 0.5], ["Si", 0.0697, 0.0697, 0.0697], ["Si", 0.9303, 0.9303, 0.9303], ["Si", 0.2143, 0.2143, 0.2143], ["Si", 0.7857, 0.7857, 0.7857], ["Si", 0.3574, 0.3574, 0.3574], ["Si", 0.6426, 0.6426, 0.6426]]}, "notes_on_the_results": {"doubts": ["In r²SCAN its ρλ differs 4.9-fold between directions, so a polycrystal's Hall coefficient can lie far from this mean."]}, "run_times": ["r²SCAN relaxation of the crystal, with a search for lower electronic states, in our DFT code (10 atoms): 519 s on 32 vCPUs (AMD EPYC).", "r²SCAN Fermi sheets at 295 K, with their orbits in a magnetic field, in our DFT code (10 atoms): 165 s on 16 vCPUs (AMD EPYC).", "r²SCAN Fermi sheets at 0 K, with their orbits in a magnetic field, in our DFT code, 2 runs (10 atoms): 72 to 100 s each on 16 vCPUs (AMD EPYC, Intel Xeon).", "PBEsol Fermi sheets at 295 K, with their orbits in a magnetic field, in our DFT code (10 atoms): 83 s on 16 vCPUs (AMD EPYC).", "LAK Fermi sheets at 295 K, with their orbits in a magnetic field, in our DFT code (10 atoms): 131 s on 16 vCPUs (Intel Xeon).", "HSE06 Fermi sheets at 295 K, with their orbits in a magnetic field, in our DFT code (10 atoms): 418 s on 16 vCPUs (AMD EPYC 9755).", "r²SCAN with spin–orbit coupling Fermi sheets at 295 K, with their orbits in a magnetic field, in our DFT code (10 atoms): 669 s on 16 vCPUs (Intel Xeon)."]}